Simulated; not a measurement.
{"step": "HI* + O* → OH* + I*", "face": "hexagonal MoSi₂(10-11)", "about": "Part of a network of reactions for the thermal atomic layer deposition of MoSi2 on itself. The slab was cut from the crystal at rev-vdW-DF2's lattice (a = 4.612, c = 6.600 Å), and is 6.8 Å thick, with its lowest 45% of atoms held and Si outermost. In rev-vdW-DF2 it had the lowest surface energy, by only 0.7%, of 24 endings of 6 low-index faces that aren't polar, each in its smallest cell, at chemical potentials midway between those of the film's equilibria with its two neighbouring solids. In rev-vdW-DF2's tests of this slab with Cl, CO and an adatom, a finer k-mesh than the energies' moved an energy of adsorption by up to 0.02 eV (1.5%), a wider cell (where the site was the same) by 0.02 eV (1.3%), and more held layers by 0.03 eV (2.0%), where the percentages are of those energies' mean size. The solid MoSi2 of a cycle's reactions is the usual form, against which this one's static energy is +0.028 eV an atom in rev-vdW-DF2. The film is taken to be this form of the crystal, though it may grow in another, or be amorphous.", "method": "Plane-wave PAW DFT in our DFT code. rev-vdW-DF2 made the structures and vibrations, from starts that learned potentials proposed, and r²SCAN+rVV10, optB88-vdW and RPBE are single points on those structures. optB88-vdW is close kin to rev-vdW-DF2, so their agreement shows little, and RPBE has no dispersion, so it binds large fragments too weakly. A star marks what is adsorbed. Each fragment is alone in its cell on a clean face, where a film that grows is crowded and rough. Energies are electronic, with no zero-point energy unless they say so. The slab is Mo18Si42, with its lowest 27 atoms held, in a cell of 1.07 nm² by 22.5 Å, with a dipole correction. Its k-mesh is 2×2 shifted for structures and 3×3 for energies, which are extrapolated from a Gaussian smearing of 0.2 eV. Each energy had a search for lower electronic states. rev-vdW-DF2's also tested for a magnet, and the other methods have spin only where it found one. Wavenumbers are with the slab held still, so by the reduced mass the stretch of a bond to one of its atoms is too low, by up to about half where that atom is much the lighter. Reactants and products are each at their lowest found, and apart, from runs that aren't among those timed here. Atoms count as bonded within 1.22 times the sum of their covalent radii plus 0.1 Å, and hollows of different stacking aren't told apart.", "search": "The learned potential PET-MAD began 18 scans and 40 guesses with the bonds half made, and refined the lowest, which it also tried at 24 other places. Another learned potential climbed from 32 copies of the lowest tops. DFT tried 4 of the lowest paths, and a lower one may exist. Moves between sites and conformers are taken to be faster than the step. One calculator jumped between all these structures, which is the likely cause of any warning on its trajectory's energy.", "known_errors": ["Against 15 barriers of small molecules on Ru, Rh, Ir and NiAl, derived from measurements (three are those of functionals that match molecular beams, one of them RPBE), the mean absolute error was 0.41 eV (46% of the mean size) in rev-vdW-DF2, 0.50 (55%) in r²SCAN+rVV10, 0.35 (39%) in optB88-vdW and 0.16 (18%) in RPBE. On average rev-vdW-DF2 put the 7 from the gas 0.56 eV (77%) too low, the 5 splittings on the surface 0.29 eV (31%) too low and the 3 recombinations 0.28 eV (22%) too high. In rev-vdW-DF2, 29 differences between them of over 0.2 eV (0.87 on average) were 58% off, and 86% had the right sign. So rev-vdW-DF2 missed our pass mark (0.2 eV and 25%, with differences under 50% off and 85% right in sign). RPBE met it. Trends between faces are barely tested. No measured case had a halogen, a precursor or a large ligand, or was on Mo or a silicide.", "A random 162 steps were searched again on PET-MAD alone, about three times as hard and from another seed. In rev-vdW-DF2 its top was over 0.1 eV lower (about 14% of a typical barrier) in 24, and that much higher in 11. Only 10 of the lower ones were converged saddles that lead to the products, and those were at most 0.5 eV lower.", "As a test of the program alone, VASP made r²SCAN+rVV10 single points on the same structures for 1099 steps of smaller fragments without spin. Its barriers differed from our DFT code's by a mean 0.004 eV (0.6% of their mean size), and by at most 0.03."], "outcome": "The top is a saddle that was converged on DFT's forces, with a negative curvature along its mode. DFT relaxations from its two sides gave the structures before and after it. Those could stop at 0.05 eV/Å, so either may be a shelf and no true minimum.", "top_above_the_reactants_eV": {"rev-vdW-DF2": 0.1, "r²SCAN+rVV10": 0.12, "optB88-vdW": 0.13, "RPBE": 0.16, "range": "0.06 eV, 47% of their mean size (0.03 eV without RPBE)"}, "reaction_energy_eV": {"rev-vdW-DF2": -1.38, "r²SCAN+rVV10": -1.63, "optB88-vdW": -1.33, "RPBE": -1.08, "range": "0.55 eV, 41% of their mean size (0.30 eV without RPBE)", "signs": "agree"}, "rates": {"about": "By transition-state theory, at kT/h over the highest in free energy of the top and the two sides, with no tunnelling, diffusion or count of equivalent paths. Where two fragments meet, a constant is per site, and is to be multiplied by both coverages. The adsorbate's atoms vibrate harmonically on a rigid slab, with imaginary modes and those under 50 cm⁻¹ raised to that, which understates the entropy of what is loosely bound.", "°C": [200, 300, 400], "forward": {"rev-vdW-DF2_zero_point_change_to_the_top_eV": -0.02, "rev-vdW-DF2_prefactor_over_the_top_at_300_°C_per_s": "1.9e+12", "log10_rate_constant_per_s": {"rev-vdW-DF2": [11.5, 11.6, 11.7], "r²SCAN+rVV10": [11.3, 11.5, 11.6], "optB88-vdW": [11.2, 11.4, 11.5], "RPBE": [10.8, 11.1, 11.2], "range": [0.7, 0.5, 0.5], "range_without_RPBE": [0.3, 0.2, 0.2]}}, "backward": {"rev-vdW-DF2_zero_point_change_to_the_top_eV": -0.18, "rev-vdW-DF2_prefactor_over_the_top_at_300_°C_per_s": "1.1e+13", "log10_rate_constant_per_s": {"rev-vdW-DF2": [-0.8, 1.6, 3.4], "r²SCAN+rVV10": [-3.8, -0.8, 1.3], "optB88-vdW": [-0.7, 1.8, 3.5], "RPBE": [1.7, 3.7, 5.1], "range": [5.5, 4.5, 3.8], "range_without_RPBE": [3.1, 2.6, 2.2]}}}, "in_rev-vdW-DF2": {"apart": {"HI*": "no bond to the slab", "O*": "O to 2 Si", "I*": "I to 1 Mo and 1 Si", "OH*": "O to 1 Mo and 1 Si"}, "along_the_path": {"before": {"eV_against_the_top_on_the_structures_mesh": -0.09, "parting_I1–H2_Å": 1.65, "forming_H2–O3_Å": 2.02, "bonded": "O to 2 Si"}, "top": {"eV_against_the_top_on_the_structures_mesh": 0.0, "parting_I1–H2_Å": 1.81, "forming_H2–O3_Å": 1.37, "bonded": "O to 2 Si"}, "after": {"eV_against_the_top_on_the_structures_mesh": -0.93, "parting_I1–H2_Å": 2.82, "forming_H2–O3_Å": 0.98, "bonded": "I to 1 Si; O to 1 Si"}}, "at_the_top": {"bonds_to_the_slab_Å": {"O3–Si(s)": [1.71, 1.84]}, "own_bonds_Å": {"I1–H2": 1.81}, "bader_charge_e": -1.53, "bader_charges_e": {"I1": -0.28, "H2": 0.29, "O3": -1.53}, "work_function_eV": {"clean": 5.07, "with_it": 5.49}, "largest_move_of_a_slab_atom_Å": 0.19, "wavenumbers_cm-1": "534i 18 42 94 275 441 727 734 875", "structure_Å": "I1 0.00 0.00 2.86; H2 1.46 0.53 1.93; O3 2.42 1.07 1.11; Si(s) 1.78 2.05 -0.13; Si(s) 3.60 0.17 0.03"}}, "notes_on_the_results": {"doubts": ["I* moves an atom of the slab by 0.85 Å, so it doesn't simply lie on the face as that was cut."]}, "run_times": ["a search for a fragment's poses with the learned potential PET-MAD (62 atoms): 82 s on 16 vCPUs (AMD EPYC).", "a search for a step's saddles with the learned potential PET-MAD (63 atoms): 1,670 s on 16 vCPUs (AMD EPYC).", "rev-vdW-DF2 search for a saddle and its ends in our DFT code, with the learned potential PET-MAD choosing the steps, 2 runs (63 atoms): 372 to 1,608 s each on 16 vCPUs (Intel Xeon).", "rev-vdW-DF2 relaxation of a slab in our DFT code (60 atoms): 35 s on 16 vCPUs (Intel Xeon).", "rev-vdW-DF2 single point on a slab in our DFT code, with a search for lower electronic states, 3 runs (60 to 63 atoms): 17 to 281 s each on 16 vCPUs (AMD EPYC, Intel Xeon).", "r²SCAN+rVV10 single point on a slab in our DFT code, with a search for lower electronic states, 2 runs (60 to 63 atoms): 61 to 124 s each on 16 vCPUs (AMD EPYC, Intel Xeon).", "optB88-vdW single point on a slab in our DFT code, with a search for lower electronic states, 2 runs (60 to 63 atoms): 53 to 101 s each on 16 vCPUs (Intel Xeon).", "RPBE single point on a slab in our DFT code, with a search for lower electronic states, 2 runs (60 to 63 atoms): 19 to 34 s each on 16 vCPUs (AMD EPYC, Intel Xeon).", "searches for saddles and their ends with a learned potential, and not DFT (63 atoms): 23 s on one shared H100.", "rev-vdW-DF2 force constants of an adsorbate by finite differences in our DFT code (63 atoms): 189 s on 16 vCPUs (AMD EPYC)."]}